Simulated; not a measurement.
{"formula": "Cs4CaPb3F12", "space_group": "Im-3m", "property": "relaxed structure and formation energy", "method": {"name": "r²SCAN", "program": "dft", "known_error": "On oxides and halides in our tests, it missed measured formation enthalpies by 0.07 eV per atom and volumes by 1% on average. Its competing phases and elements may have used any of our builds. Put on one zero, their energies agreed within 0.13 meV per atom in nine of ten, but about one magnetic run in fifty ended in another state."}, "notes": ["A learned potential took the relaxation's first steps, and DFT finished it. No distortion of lower symmetry was looked for, except any that an order of spins or orbitals brings, so the crystal may be unstable against one.", "The values with spin–orbit coupling rest on a further run, with no atom moved. All the others leave it out. In our tests on four compounds of Pb, formation energies lay 0.12 eV per atom below measured enthalpies on average without the coupling, and 0.03 below with it.", "The hull is built from a list of measured and predicted phases of these elements, in the same method. Most of those were relaxed by a learned potential and then loosely by DFT, which in a few left the potential's cell as it was.", "Without spin–orbit coupling, which lowers free atoms of Tl, Pb, Bi and Po, the cohesive energy is too high.", "A label such as F1 counts that element's sites, in the structure's order.", "The formation energy is relative to bcc Cs, fcc Ca, fcc Pb and F₂ molecules.", "Our list of phases has no other structure of this formula, so none was compared.", "Without spin–orbit coupling, the gap in r²SCAN of a halide of Tl or Pb is typically about 10% too narrow.", "With spin–orbit coupling a gap in r²SCAN is usually too narrow, so it needn't be nearer the real one than the gap without."], "caution": "Some of these results are doubtful; see the notes after them.", "values": {"formation_energy_eV_per_atom": -2.951, "energy_above_hull_meV_per_atom": 16, "cohesive_energy_eV_per_atom": 4.14, "band_gap_eV": 3.89, "density_g_per_cm3": 5.48, "volume_Å3_per_atom": 21.53, "magnetic_order": "none", "formation_energy_with_spin_orbit_eV_per_atom": -2.896, "band_gap_with_spin_orbit_eV": 2.92, "dimensions_of_bonding": 3, "is_polar": false, "nearest_neighbours_Å": {"Ca–F": 2.27, "Pb–F": 2.38, "Cs–F": 3.36}, "neighbours": {"Cs": "12 F (6 at 3.36 and 6 at 3.37 Å) [CsF₁₂ cuboctahedron]", "Ca": "6 F at 2.27 Å [CaF₆ octahedron]", "Pb": "6 F (4 at 2.38 and 2 at 2.48 Å) [PbF₆ octahedron]", "F1": "2 Pb at 2.38 Å (180° apart) and 4 Cs at 3.36 Å", "F2": "1 Ca at 2.27 Å, 1 Pb at 2.48 Å and 4 Cs at 3.37 Å"}, "lowest_mixture_of_other_formulas": [{"formula": "CsPbF3", "space_group": "Pnma", "share_of_atoms": 0.75, "formation_energy_eV_per_atom": -2.709, "structure_is_by_analogy": true}, {"formula": "CsCaF3", "space_group": "Pm-3m", "share_of_atoms": 0.25, "formation_energy_eV_per_atom": -3.74, "structure_is_from": "the Materials Project"}], "energy_above_that_mixture_meV_per_atom": 16}, "structure": {"cell": {"a": 9.514}, "sites": [["Cs", "8c", 0.25, 0.25, 0.25], ["Ca", "2a", 0, 0, 0], ["Pb", "6b", 0, 0.5, 0.5], ["F", "12d", 0.25, 0, 0.5], ["F", "12e", 0.2391, 0, 0]], "relaxed_in": "r²SCAN", "before_relaxation": {"source": "a calculated one from the Alexandria database", "space_group": "Im-3m", "cell": {"a": 9.643}, "sites": [["Cs", "8c", 0.25, 0.25, 0.25], ["Ca", "2a", 0, 0, 0], ["Pb", "6b", 0, 0.5, 0.5], ["F", "12d", 0.25, 0, 0.5], ["F", "12e", 0.2394, 0, 0]]}}, "notes_on_the_results": {"notes": ["Through its 6 F, Ca shares corners with 6 Pb. Through its 6 F, Pb shares corners with 2 Ca and 4 Pb (Pb–F–Pb 180°). That count leaves out Cs.", "The CsPbF₃ in the mixture lies 12 meV per atom below a measured form, which is in space group Pm-3m (COD 1525673).", "No moments survive from a start with parallel spins.", "Whether the band gap is direct is left open, since the calculated cell is nearly 4 copies of a smaller one, whose bands it folds together."]}, "run_times": {"relaxation_and_ground_state": ["The learned potential PET-MAD, first guess at the structure, which DFT may not use (20 atoms): 12 s on 4 vCPUs (AMD EPYC).", "r²SCAN single point, 3 runs (20 atoms): from 10 s (3×3×3 k-mesh) to 19 s (3×3×3 k-mesh, spin-polarised) on 4 vCPUs (Intel Xeon), summing to 47 s.", "r²SCAN relaxation (20 atoms, 3×3×3 k-mesh, 4 steps): 16 s on 4 vCPUs (Intel Xeon).", "r²SCAN single point with band energies, 3 runs (20 atoms, 3×3×3 k-mesh): from 18 s (bands at 12 k-points) to 28 s (bands at 11 k-points) on 4 vCPUs (Intel Xeon), summing to 71 s.", "r²SCAN+SOC single point with band energies, 2 runs (20 atoms, 3×3×3 k-mesh): 11 s (bands at 5 k-points) and 17 s (with a search for the band edges over many further k-points) on 16 vCPUs (Intel Xeon).", "Together these used 17 vCPU-minutes."]}}